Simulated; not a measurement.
{"formula": "RbMgNiCl6", "space_group": "C2", "property": "refractive index and optical absorption", "method": {"name": "r²SCAN+U+rVV10 by independent particles, moved to HSE06's gap, without excitons, local fields, phonons or spin–orbit coupling", "program": "dft", "known_error": "We have no test on magnets, and in our tests on 54 other crystals with direct gaps over 1.2 eV, it missed the refractive index measured below the gap by 3% on average."}, "notes": ["HSE06 can hold up moments and open a false gap in a compound that is really a metal, as many with one d electron or a mixed valence are.", "The onsets share the error of HSE06's gap. In our tests on 44 magnetic insulators of 3d metals, HSE06 missed the measured gap, mostly an edge of absorption, by 0.7 eV on average, and was usually too wide.", "The remaining notes are on the crystal's structure and ground state.", "In our tests on five chlorides and bromides, the gap in r²SCAN with a U was up to 1.5 eV too narrow.", "r²SCAN+U+rVV10 can choose the wrong magnetic order, or give one to a crystal that really has none."], "caution": "Some of these results are doubtful; see the notes after them.", "values": {"refractive_index_at_long_wavelengths": 1.97, "electronic_permittivity": 3.94, "refractive_index_at_589_nm": 1.27, "refractive_index_at_589_nm_by_polarisation": {"along b": 1.0, "at 38° from a": 1.15, "at 35° from c": 1.66}, "birefringence_at_long_wavelengths": 0.501, "birefringence_at_589_nm": 0.657, "abbe_number": null, "onset_of_direct_absorption_at_1_per_μm_eV": 1.49, "onset_above_band_gap_eV": 0.01, "onset_of_direct_absorption_at_10_per_μm_eV": 1.75, "direct_absorption_at_589_nm_per_μm": 11, "efficiency_of_an_ideal_solar_cell_0.5_μm_thick_by_direct_absorption_percent": 29.8}, "structure": {"cell": {"a": 6.411, "b": 10.413, "c": 7.311, "beta": 92.71}, "sites": [["Rb", "2a", 0, 0, 0], ["Mg", "2b", 0, 0.6713, 0.5], ["Ni", "2b", 0, 0.3256, 0.5], ["Cl", "4c", 0.1371, 0.4821, 0.6805], ["Cl", "4c", 0.1727, 0.1778, 0.6763], ["Cl", "4c", 0.2002, 0.8118, 0.7036]], "relaxed_in": "r²SCAN+U+rVV10 (U = 2.4 eV on Ni)", "starting_structure": "a calculated one from the Alexandria database"}, "ground_state": {"method": "r²SCAN+U+rVV10", "program": "dft", "energy_above_hull_meV_per_atom": 111, "magnetic_order": "antiferromagnetic"}, "notes_on_the_results": {"notes": ["Every transition is moved up by 0.98 eV, which makes the least direct gap 1.49 eV, as in HSE06. That is also its band gap, to within 0.02 eV.", "The transition across r²SCAN+U+rVV10's least direct gap is forbidden or nearly so: its Kane energy 2|p|²/m is under 0.01 eV. No transition at that point up to 3.0 eV higher has a mean Kane energy of 1 eV.", "The polarisations' onsets lie close together: their spread, from where one reaches 1 per μm to where all do, is 0.01 eV.", "Up to 8 eV, the mean ε₂, smoothed by 0.1 eV, has peaks of 5.6 at 1.8 eV, 1.5 at 2.7 eV, 3.5 at 4.2 eV and 1.4 at 6.4 eV.", "Light of 589 nm lies above the direct gap, so the index there is the real part of a complex one, which we haven't tested and which can change fast with the wavelength. The mean index doesn't rise from 656 nm to 486, where it is 2.05 and 1.78, so it has no Abbe number.", "The mean indices, the absorption, its onsets and the efficiency are from n and k averaged over the three principal polarisations, whose permittivities are the eigenvalues of the complex tensor. The electronic permittivity is the mean of those eigenvalues in the static limit, and so needn't be the mean index squared. At 589 nm the three polarisations have indices of 1.00, 1.16 and 1.65, and coefficients 4πk/λ of 19, 11 and 1.8 per μm. The principal polarisations aren't all linear here, so their indices differ from those of linear ones, which give the birefringence. Where the polarisations differ much, a real film or powder can be far from their mean, depending on its grains' size and orientation. Strong transitions at lower photon energies push at least one polarisation's ε₁ near or below zero there. Local fields and those transitions' lifetimes would move and weaken that resonance, so the values at this wavelength are only rough.", "Sunlight (AM1.5G) offers 29.6 mA/cm² above the band gap of 1.48 eV, of which a film 500 nm thick on a mirror, with no reflection at its front, absorbs 27.3. With only the radiative loss of a perfect absorber with that gap, a film's efficiency would be 29.8%. That is as uncertain as the absorption near the edge.", "The shift exceeds the gap that it corrects, so the strength of the absorption near the edge is uncertain. Where that absorption is strong, the index is uncertain too, even at long wavelengths. In a magnet one shift for all transitions is crude, and those within an ion's own shell, which colour many such crystals, are missing."]}, "run_times": {"this_property": ["HSE06 single point with band energies (18 atoms, 24 k-points, bands at 6 k-points, spin-polarised): 61 s on 32 vCPUs (Intel Xeon).", "r²SCAN+U+rVV10 single point with independent-particle optics (18 atoms, 96 k-points, 177 bands, k·p interpolation between the k-points, spin-polarised): 3.0 min on 16 vCPUs (Intel Xeon).", "r²SCAN+U+rVV10 single point with independent-particle optics (18 atoms, 96 k-points, 1 k-point for the optics, 38 empty bands, spin-polarised): 2.5 min on 16 vCPUs (Intel Xeon).", "Together these used 2.0 vCPU-hours."]}}